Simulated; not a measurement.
{"material": "amorphous SiO₂/largely crystalline HfO₂ with an oxide layer of 50% Ra and 50% Th", "family": "dipole layers between amorphous silica and largely crystalline hafnia", "design": {"dopant": "Ra", "codopant": "Th", "share": 50}, "added_cations_1e14_per_cm2": {"Ra": 3.63, "Th": 3.63}, "method": "Learned potentials made this structure. NEP89 quenched the two films, and PET-MAD relaxed them, and then, with every mass set to 25 u, melted the middle of the stack at 5000 K, held it at 3200 K for 4.5 ps, cooled it to 1400 K in 9 ps and then to 100 K, and relaxed it. r²SCAN at 500 eV (PAW, Γ point, dipole correction) then relaxed it for up to 12 steps, towards 0.12 eV/Å. Atoms tagged 0 stayed where the potentials put them, and those tagged 2 moved as one body. The undoped stacks' and crystalline oxides' values were calculated beforehand in the DFT code, with the same PAW files. A threshold shift is the vacuum step of a blank, which is the same stack with a layer of HfO₂, less this stack's.", "check_against_measurements": "This method missed its check: for six elements, differences between mean shifts were 0.32 V off, where 0.25 was allowed and predicting no change gives 0.44. That supports a large change's direction, and not its size. The other quantities are unchecked. No measured shift was compared for Ra. No measured shift was compared for Th.", "limits": "There is no silicon channel, gate metal or fixed charge, and the layer was put at the interface by hand. The potentials have no explicit long-range electrostatics. PET-MAD's energies favour large dipoles more than r²SCAN's do, so it probably exaggerates differences between layers. The slab's free faces can set its gap. The melt's height is fixed by an assumed volume for each oxide, which the added thickness mostly repeats.", "note": "This is one small glass. Its step scatters from glass to glass by 0.6 to 1.2 V, depending on the layer, so only the mean of many is a prediction. A state's shares are as the DFT code divides it among the atoms, and another division would give other shares.", "zero_of_the_shifts": "The blank only adds HfO₂ to HfO₂, which should shift nothing, yet its vacuum step lies 0.26 ± 0.05 V from that of the stack with no layer, for an unknown cause. So the zero of these shifts is unsure by about that much, and those from the blank were mostly more negative than the measured ones.", "threshold_shift_of_all_cells_V": {"mean": -0.759, "standard_error": 0.076, "cells": 128, "mean_from_the_stack_with_no_layer": -0.494}, "r2SCAN": {"vacuum_step_hafnia_less_silica_eV": -1.031, "slab_gap_eV": 3.914, "highest_filled_state_shares": {"O": 0.95, "Si": 0.0, "Hf": 0.03, "Th": 0.0, "Ra": 0.01}, "lowest_empty_state_shares": {"O": 0.42, "Si": 0.0, "Hf": 0.57, "Th": 0.0, "Ra": 0.01}, "threshold_shift_V": -0.024, "largest_force_left_eV_per_angstrom": 0.076, "dopants": {"Ra": {"effective_coordination_number": 5.69, "oxygen_bond_angstrom": 2.788, "share_of_its_oxygens_on_Si": 0.36, "share_of_its_oxygens_on_Hf": 0.59}, "Th": {"effective_coordination_number": 4.9, "oxygen_bond_angstrom": 2.275, "share_of_its_oxygens_on_Si": 0.67, "share_of_its_oxygens_on_Hf": 0.13}}, "Si_O_Si_bridges": 41, "oxygens_on_one_Si": 14, "O_O_bonds": 0}, "structure_from_the_learned_potentials": {"cell_angstrom": [10.5, 10.5, 30.0], "elements": "O Si O O O Si Si Si Si O O Si O O Si O O Si O O O Si O O O O O Si Si Si O O O O O Si O Si O Si O O O Si Si O O O Si Si O O Si O Si O O O O O O Si O O Si O O O O O O Si Hf O O Hf O Hf O Hf O O Hf O Hf O O O O O Hf Hf Hf O O Hf O O O Hf O Hf O Hf O O O O Hf Hf Hf Hf O Hf O O O Hf O O O O O Hf O Hf O O O O Hf O O O O Hf O O O O O Hf O O O O Th Ra O Th O O O O Th O O Ra Ra O Th O Ra O", "tags": "00010110100001111010110111100011010001011100000110011110100001100101011122221121112222111111222122112222111122111222211221212211111221112122221111111111111111111111", "positions_angstrom": [[9.705, 2.914, 5.332], [5.353, 4.503, 6.743], [2.316, 9.972, 5.857], [6.287, 3.7, 10.63], [0.91, 6.389, 7.673], [1.836, 7.192, 11.599], [9.385, 6.546, 11.954], [0.956, 6.766, 6.074], [4.295, 6.698, 14.907], [6.154, 0.969, 7.939], [7.594, 1.298, 5.771], [10.492, 2.656, 8.483], [0.578, 3.699, 7.387], [7.242, 8.654, 10.297], [5.109, 2.684, 11.059], [1.492, 7.237, 10.033], [2.136, 10.191, 10.255], [9.18, 1.547, 6.109], [4.753, 9.949, 10.264], [6.654, 5.392, 6.364], [1.208, 3.554, 11.708], [3.374, 9.829, 11.208], [1.204, 1.643, 8.861], [0.099, 0.055, 12.958], [4.24, 5.021, 14.776], [5.676, 1.898, 12.308], [9.412, 2.163, 11.943], [7.882, 5.614, 7.369], [3.874, 9.891, 6.394], [2.011, 6.292, 8.859], [2.515, 5.732, 11.981], [6.427, 6.254, 10.041], [5.508, 2.968, 6.226], [2.637, 6.927, 14.779], [10.183, 0.298, 5.76], [0.75, 9.684, 6.323], [4.953, 0.424, 5.691], [7.684, 7.282, 9.651], [9.308, 1.839, 7.708], [2.465, 4.355, 11.054], [10.078, 0.109, 10.243], [3.793, 3.58, 11.445], [0.666, 5.363, 5.251], [6.073, 1.426, 6.373], [3.725, 6.947, 6.556], [9.153, 5.271, 6.525], [5.13, 4.514, 8.364], [2.258, 4.816, 9.525], [10.085, 3.527, 11.382], [10.303, 4.247, 6.066], [4.221, 5.457, 6.099], [9.965, 3.466, 9.775], [0.919, 0.1, 9.304], [9.544, 2.454, 17.475], [6.331, 4.753, 9.443], [3.804, 10.355, 7.958], [8.145, 10.48, 12.214], [2.442, 7.147, 5.62], [4.506, 8.368, 6.319], [0.769, 9.697, 7.956], [0.193, 8.203, 5.857], [0.127, 2.645, 16.231], [8.282, 7.252, 12.878], [7.91, 7.113, 8.02], [4.909, 0.551, 8.908], [2.948, 8.329, 11.83], [7.689, 4.542, 8.591], [4.58, 1.894, 9.736], [3.37, 6.848, 8.152], [3.592, 0.095, 12.592], [9.07, 6.772, 10.375], [9.64, 0.475, 11.774], [0.929, 6.617, 24.311], [0.921, 2.614, 22.743], [0.929, 5.14, 22.927], [4.427, 1.363, 24.323], [9.858, 2.658, 14.831], [2.352, 8.553, 19.462], [2.679, 5.466, 24.743], [1.196, 0.945, 20.748], [2.542, 9.621, 21.129], [6.59, 6.728, 20.642], [6.177, 4.026, 23.217], [6.179, 0.214, 24.749], [0.926, 1.36, 24.323], [7.925, 10.393, 22.929], [6.466, 9.496, 21.06], [9.687, 1.666, 20.556], [9.348, 9.554, 21.125], [0.142, 8.996, 16.802], [7.817, 5.114, 20.676], [4.323, 3.19, 20.36], [7.928, 6.616, 24.314], [4.424, 7.863, 22.735], [0.927, 10.395, 22.921], [10.027, 3.307, 19.28], [2.676, 2.656, 24.697], [7.922, 2.616, 22.737], [9.715, 4.269, 21.146], [9.815, 0.049, 17.577], [6.18, 7.906, 24.691], [7.926, 1.364, 24.321], [4.428, 10.391, 22.934], [2.677, 4.024, 23.221], [5.933, 1.376, 20.343], [6.379, 2.396, 15.195], [1.301, 2.298, 19.218], [0.713, 7.514, 19.205], [6.177, 9.278, 23.219], [9.676, 9.28, 23.207], [4.586, 10.343, 20.523], [2.735, 1.263, 17.897], [8.216, 10.419, 18.988], [4.428, 6.61, 24.318], [2.671, 7.909, 24.688], [9.67, 2.66, 24.699], [7.923, 7.866, 22.728], [0.711, 6.005, 20.654], [8.173, 4.307, 18.934], [9.678, 5.471, 24.741], [4.426, 5.14, 22.928], [4.438, 8.203, 19.789], [9.678, 7.911, 24.678], [4.528, 6.442, 20.772], [4.424, 2.612, 22.738], [2.676, 9.277, 23.213], [3.206, 1.416, 20.673], [0.583, 4.949, 19.02], [2.544, 6.879, 20.753], [4.078, 2.631, 18.37], [8.031, 8.211, 20.226], [9.678, 0.216, 24.739], [6.178, 5.464, 24.742], [9.244, 6.666, 20.673], [6.285, 10.206, 14.2], [7.906, 0.708, 20.804], [2.673, 0.214, 24.742], [3.743, 10.171, 18.657], [7.927, 5.143, 22.926], [0.93, 7.865, 22.725], [6.174, 2.657, 24.692], [9.675, 4.028, 23.222], [6.129, 4.047, 21.152], [2.683, 2.715, 14.22], [0.399, 7.176, 12.378], [5.132, 7.489, 13.753], [4.533, 1.457, 14.251], [6.055, 9.247, 17.017], [0.968, 1.245, 16.583], [6.564, 8.76, 12.468], [1.141, 10.309, 19.049], [7.895, 7.764, 18.324], [4.556, 5.077, 19.392], [3.583, 0.634, 16.167], [2.067, 4.663, 14.365], [8.568, 0.14, 16.048], [9.532, 4.886, 12.101], [1.647, 9.58, 14.667], [9.871, 6.599, 17.164], [2.778, 4.158, 21.164], [8.073, 1.356, 14.259], [1.012, 4.01, 16.279], [5.816, 4.441, 17.138], [4.904, 7.01, 16.37]]}, "structure_after_r2SCAN": {"cell_angstrom": [10.5, 10.5, 30.0], "elements": "O Si O O O Si Si Si Si O O Si O O Si O O Si O O O Si O O O O O Si Si Si O O O O O Si O Si O Si O O O Si Si O O O Si Si O O Si O Si O O O O O O Si O O Si O O O O O O Si Hf O O Hf O Hf O Hf O O Hf O Hf O O O O O Hf Hf Hf O O Hf O O O Hf O Hf O Hf O O O O Hf Hf Hf Hf O Hf O O O Hf O O O O O Hf O Hf O O O O Hf O O O O Hf O O O O O Hf O O O O Th Ra O Th O O O O Th O O Ra Ra O Th O Ra O", "tags": "00010110100001111010110111100011010001011100000110011110100001100101011122221121112222111111222122112222111122111222211221212211111221112122221111111111111111111111", "positions_angstrom": [[9.705, 2.914, 5.332], [5.353, 4.503, 6.743], [2.316, 9.972, 5.857], [6.273, 3.734, 10.626], [0.91, 6.389, 7.673], [1.844, 7.21, 11.582], [9.39, 6.553, 11.922], [0.956, 6.766, 6.074], [4.482, 6.755, 14.816], [6.154, 0.969, 7.939], [7.594, 1.298, 5.771], [10.492, 2.656, 8.483], [0.578, 3.699, 7.387], [7.285, 8.694, 10.249], [5.12, 2.682, 11.02], [1.497, 7.256, 10.018], [2.187, 10.235, 10.246], [9.18, 1.547, 6.109], [4.78, 9.955, 10.25], [6.654, 5.392, 6.364], [1.232, 3.606, 11.708], [3.406, 9.85, 11.217], [1.204, 1.643, 8.861], [0.226, 0.104, 12.925], [4.47, 5.084, 14.674], [5.742, 1.843, 12.199], [9.486, 2.173, 11.932], [7.882, 5.614, 7.369], [3.874, 9.891, 6.394], [2.011, 6.292, 8.859], [2.581, 5.772, 11.93], [6.434, 6.282, 10.022], [5.508, 2.968, 6.226], [2.808, 6.935, 14.781], [10.183, 0.298, 5.76], [0.75, 9.684, 6.323], [4.953, 0.424, 5.691], [7.7, 7.302, 9.641], [9.308, 1.839, 7.708], [2.497, 4.376, 11.043], [10.113, 0.088, 10.23], [3.804, 3.572, 11.445], [0.666, 5.363, 5.251], [6.073, 1.426, 6.373], [3.725, 6.947, 6.556], [9.153, 5.271, 6.525], [5.13, 4.514, 8.364], [2.267, 4.815, 9.51], [10.116, 3.552, 11.378], [10.303, 4.247, 6.066], [4.221, 5.457, 6.099], [9.986, 3.486, 9.768], [0.95, 0.098, 9.302], [9.866, 2.496, 17.526], [6.333, 4.778, 9.44], [3.804, 10.355, 7.958], [8.26, 10.492, 12.228], [2.442, 7.147, 5.62], [4.506, 8.368, 6.319], [0.769, 9.697, 7.956], [0.193, 8.203, 5.857], [0.385, 2.696, 16.237], [8.285, 7.278, 12.813], [7.91, 7.113, 8.02], [4.909, 0.551, 8.908], [2.922, 8.368, 11.826], [7.689, 4.542, 8.591], [4.559, 1.911, 9.696], [3.37, 6.848, 8.152], [3.702, 0.093, 12.595], [9.092, 6.765, 10.339], [9.736, 0.484, 11.764], [1.347, 6.774, 24.293], [1.339, 2.772, 22.724], [1.347, 5.297, 22.909], [4.845, 1.52, 24.305], [10.078, 2.698, 14.851], [2.803, 8.655, 19.46], [3.097, 5.623, 24.725], [1.588, 1.052, 20.701], [2.954, 9.75, 21.117], [6.988, 6.874, 20.676], [6.595, 4.183, 23.199], [6.597, 0.372, 24.731], [1.344, 1.517, 24.304], [8.343, 10.55, 22.91], [6.856, 9.656, 21.071], [10.079, 1.811, 20.547], [9.762, 9.708, 21.124], [0.416, 9.079, 16.793], [8.229, 5.27, 20.632], [4.742, 3.303, 20.272], [8.346, 6.773, 24.295], [4.842, 8.021, 22.717], [1.345, 10.552, 22.903], [10.439, 3.446, 19.264], [3.094, 2.814, 24.679], [8.34, 2.773, 22.719], [10.112, 4.41, 21.129], [10.134, 0.113, 17.577], [6.598, 8.063, 24.672], [8.345, 1.522, 24.303], [4.846, 10.548, 22.916], [3.095, 4.182, 23.203], [6.312, 1.537, 20.355], [6.601, 2.481, 15.109], [1.695, 2.414, 19.199], [1.15, 7.65, 19.208], [6.595, 9.435, 23.2], [10.094, 9.438, 23.189], [4.984, 10.484, 20.514], [3.08, 1.326, 17.839], [8.574, 10.498, 19.022], [4.846, 6.768, 24.3], [3.089, 8.066, 24.67], [10.088, 2.818, 24.681], [8.341, 8.023, 22.71], [1.12, 6.168, 20.627], [8.612, 4.499, 18.887], [10.096, 5.628, 24.723], [4.845, 5.297, 22.91], [4.86, 8.297, 19.764], [10.096, 8.068, 24.66], [4.944, 6.496, 20.733], [4.842, 2.769, 22.72], [3.094, 9.434, 23.195], [3.596, 1.555, 20.68], [1.039, 5.06, 19.038], [2.97, 7.001, 20.764], [4.411, 2.71, 18.3], [8.398, 8.362, 20.196], [10.097, 0.374, 24.721], [6.596, 5.622, 24.723], [9.643, 6.823, 20.617], [6.461, 10.293, 14.227], [8.31, 0.851, 20.791], [3.091, 0.371, 24.724], [4.148, 10.304, 18.669], [8.345, 5.3, 22.908], [1.348, 8.022, 22.706], [6.592, 2.814, 24.674], [10.094, 4.185, 23.204], [6.526, 4.223, 21.133], [2.888, 2.741, 14.295], [0.412, 7.148, 12.36], [5.2, 7.546, 13.586], [4.744, 1.5, 14.235], [6.336, 9.355, 16.992], [1.266, 1.321, 16.552], [6.615, 8.872, 12.431], [1.565, 10.424, 19.01], [8.234, 7.903, 18.332], [5.001, 5.188, 19.305], [3.892, 0.615, 16.14], [2.282, 4.696, 14.365], [8.812, 0.233, 16.11], [9.512, 4.894, 12.076], [1.84, 9.609, 14.622], [10.225, 6.637, 17.239], [3.273, 4.325, 21.148], [8.304, 1.361, 14.309], [1.214, 4.095, 16.296], [6.113, 4.576, 16.968], [5.179, 7.109, 16.218]]}, "run_times": ["melt and quench of 2 cells with the learned potential PET-MAD, 64 runs (164 atoms): 2,146 to 8,077 s each on 4 vCPUs (AMD EPYC, Intel Xeon).", "r²SCAN relaxation, 128 runs (164 atoms): 296 to 2,464 s each on 16 vCPUs (AMD EPYC, Intel Xeon).", "HSE06 single point, 4 runs (164 atoms): 992 to 1,272 s each on 16 vCPUs (Intel Xeon)."]}